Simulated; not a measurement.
{"formula": "W3MoCr4", "space_group": "P4/mmm", "property": "orbital make-up of the electronic states", "method": {"name": "r²SCAN, with Löwdin's projections of the states", "program": "our DFT code", "known_error": "In our tests on 61 crystals, our DFT code and VASP agreed within 0.05 eV on a centre and 1 point on a share nine times in ten, but another choice of orbitals often changes a share by 10 to 60% of itself, and typically moves a centre by 0.1 eV, or by 0.3 for an early metal's d and 0.7 for a metal's p."}, "notes": ["Our DFT code projects the states on free atoms' orbitals, made orthogonal by Löwdin's method, and our own script averages over energy, so counts and shares are approximate.", "A shell's centre is the mean energy of the middle 80% of its filled states, over all its element's atoms, and its marks are the means around their 10% and 90% points. Its count includes its share of the bonds, so a formally empty shell has one too.", "Energies are from the Fermi level, and states are counted down to −17 eV. A shell may have gaps between its marks, so its centre is a mean and needn't be a level. Weight in a distant band can pull a mark far out, and the centre too.", "Densities of states are of both spins, and are converged to about 5%, except beside narrow peaks and in dips. Those at the Fermi level are averaged over about 0.1 eV, so beside a steep edge they take in its tail.", "The rest of the states lies in shells that aren't named, such as most elements' outer s, or in no orbital, as between the atoms. Most metals' empty p shells aren't projected on, so their neighbours' counts and shares take in part of that weight.", "These states are calculated without spin–orbit coupling, which would split W 5d.", "The remaining notes are on the crystal's structure and ground state.", "r²SCAN puts the magnetic metals Cr, Fe and Co too low in energy beside many of their compounds, so one that has been made can seem unstable, most of all where that element is among its competing phases."], "caution": "The crystal's structure or ground state is in some doubt; see the notes after the results.", "structure": {"cell": {"a": 3.009, "c": 12.046}, "sites": [["W", "1a", 0, 0, 0], ["W", "2g", 0, 0, 0.2501], ["Mo", "1b", 0, 0, 0.5], ["Cr", "2h", 0.5, 0.5, 0.125], ["Cr", "2h", 0.5, 0.5, 0.3754]], "relaxed_in": "r²SCAN", "starting_structure": "a calculated one from the Alexandria database"}, "values": {"filled_shells": {"W 5d": {"electrons_per_atom": 4.9, "centre_eV": -3.11, "lower_mark_eV": -5.0, "upper_mark_eV": -1.3}, "Mo 4d": {"electrons_per_atom": 5.2, "centre_eV": -2.97, "lower_mark_eV": -4.7, "upper_mark_eV": -1.3}, "Cr 3d": {"electrons_per_atom": 5.2, "centre_eV": -2.31, "lower_mark_eV": -4.4, "upper_mark_eV": -0.8}}, "states_at_the_fermi_level_per_eV_per_atom": 0.47, "mean_states_per_eV_per_atom_in_ranges_from_the_fermi_level": {"−1.5 to 0 eV": 0.82, "−0.3 to 0 eV": 0.42, "0 to 0.3 eV": 0.43, "0 to 1.5 eV": 1.07}, "shares_at_the_fermi_level_percent": {"Cr 3d": 63, "W 5d": 17, "Mo 4d": 7, "the rest": 13}, "states_at_the_fermi_level_per_eV_per_atom_of_its_element": {"W 5d": 0.22, "Mo 4d": 0.27, "Cr 3d": 0.59}}, "ground_state": {"method": "r²SCAN", "program": "our DFT code", "energy_above_hull_meV_per_atom": 157, "magnetic_order": "ferrimagnetic", "kind_of_order_is_decided_in_this_method": false}, "notes_on_the_results": {"notes": ["Within 1.5 eV of the Fermi level the density of states, per eV and atom and averaged over about 0.1 eV, is highest (2.24) at the upper end of that range. Within 1.5 eV of the Fermi level it is lowest (0.41) at +0.20 eV.", "The remaining notes are on the crystal's structure and ground state.", "The magnetic order is undecided, since the lowest states are too close to rank with confidence. DFT often gives a metal weak moments that the real one lacks, so this one's may not be real."]}, "run_times": {"this_property": ["Our DFT code, r²SCAN single point with density of states, 2 runs (8 atoms, 2,904-point k-mesh for the density of states, spin-polarised): 48 s (432 k-points) and 86 s (1,620 k-points) on 16 vCPUs (AMD EPYC)."]}}